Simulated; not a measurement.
{"formula": "Rb2IrBr5Cl", "space_group": "I4mm", "property": "magnetic ground state among collinear orders", "method": {"name": "r²SCAN+rVV10", "program": "The DFT code, and the DFT code for spin–orbit coupling, in r²SCAN's locally collinear form", "known_error": "On oxides and halides that come out as metals without a U in our tests, it told rightly whether a magnet has a net moment or is an antiferromagnet in 25 of 44, and gave moments to 32 of 38 that have no magnetic order. Its competing phases and elements may have used any of our builds. Put on one zero, their energies agreed within 0.13 meV per atom in nine of ten, but about one magnetic run in fifty ended in another state."}, "notes": ["The moments are spins alone, and a site's is that within a sphere whose radius is about 0.4 of its atom's shortest bond. That holds only a third to three quarters of a 4d or 5d ion's spin.", "A label such as Br1 counts that element's sites, in the structure's order.", "The values with spin–orbit coupling rest on a further run, with no atom moved and the spins started along c. All the others leave it out.", "Without a U, r²SCAN+rVV10 can turn an insulating oxide or halide with moments into a metal.", "The magnetic orders were compared without spin–orbit coupling, which is strong on Ir, and can change which is lowest.", "r²SCAN+rVV10 can give a metal moments that are too large, or that the real one lacks, and can choose the wrong order."], "caution": "Some of these results are doubtful; see the notes after them.", "values": {"magnetic_order": "ferromagnetic", "kind_of_order_is_decided_in_this_method": true, "net_moment_μB_per_formula_unit": 1.0, "magnetisation_T": 0.044, "site_moments_μB": {"Ir": 0.5, "Br1": 0.05, "Br2": 0.05, "Cl": 0.04}, "spin_polarisation_at_fermi_level_percent": -100, "whole_band_gap_of_the_insulating_spin_eV": 1.89, "with_spin_orbit": {"sizes_of_spin_moments_μB": {"Ir": 0.14}, "net_spin_moment_μB_per_formula_unit": 0.26}, "without_it_on_the_same_k_points": {"sizes_of_spin_moments_μB": {"Ir": 0.5}, "net_spin_moment_μB_per_formula_unit": 1.0}, "list_of_orders": [{"order": "parallel spins", "energy_meV_per_magnetic_atom": 0}, {"order": "spins opposed in 1/4 of the Ir–Ir pairs at 7.18 Å and 1/4 at 7.24 Å", "energy_meV_per_magnetic_atom": 11.2}, {"order": "spins opposed in half of the Ir–Ir pairs at 7.18 Å and half at 7.24 Å", "energy_meV_per_magnetic_atom": 19.2}, {"order": "spins opposed in none of the Ir–Ir pairs at 7.18 Å and all at 7.24 Å (0.4 μB on Ir)", "energy_meV_per_magnetic_atom": 36}, {"order": "spins opposed in all of the Ir–Ir pairs at 7.18 Å and half at 7.24 Å (0.3 μB on Ir)", "energy_meV_per_magnetic_atom": 40}]}, "structure": {"cell": {"a": 7.221, "c": 10.21}, "sites": [["Rb", "4b", 0, 0.5, 0], ["Ir", "2a", 0, 0, 0.2501], ["Br", "2a", 0, 0, 0.0085], ["Br", "8c", 0.2426, 0.2426, 0.2501], ["Cl", "2a", 0, 0, 0.48]], "relaxed_in": "r²SCAN+rVV10", "starting_structure": "a calculated one from the Alexandria database"}, "ground_state": {"method": "r²SCAN+rVV10", "program": "The DFT code, and the DFT code for spin–orbit coupling, in r²SCAN's locally collinear form", "energy_above_hull_meV_per_atom": 3}, "notes_on_the_results": {"notes": ["By their coarse meshes of k-points, the list's energies can be several meV off.", "The polarisation is averaged over about 0.1 eV, and is negative since it favours the minority spin.", "This is the lowest state found from eight collinear starts. The list's distances and energies, per Ir, are from rougher runs with fewer k-points, on the structure relaxed from parallel spins. With the two compared states relaxed and with the full k-points, the best other state of short period (spins opposed in half of the pairs at 7.18 Å and half at 7.24 Å) lies 17.6 meV per Ir higher. An order that turns over less often, as with two layers up and two down, or unevenly, as with one spin in four, lies closer to parallel spins, at +14.7 meV per Ir with the full k-points, but isn't counted as the best other state. The list leaves out the state without moments, which lies at +45.", "The Ir ions lie on a symmetry axis and, by a rough count from the net moment, may have their d level partly filled. Uniform strains that split it led to no clearly lower state, but no run started from a Jahn–Teller distortion that alternates from ion to ion. So r²SCAN+rVV10 could have missed a gap that needs such a distortion, or an order of the orbitals or charges.", "It is a half-metal, with its gap in the majority spin.", "Spin–orbit coupling takes the ground state's density of states at the Fermi level from 0.61 to 0.07 per eV per atom. So large a change may come from a sharp peak, and is then unreliable. The states vary steeply with energy near the Fermi level, so their average can be far from the density at that level itself.", "With spin–orbit coupling, Ir's spin density can point many ways within each atom, and r²SCAN has no unique form for that. The run with it takes the locally collinear form, which follows the spin's direction at each point. The gap and Ir's spin can depend strongly on that choice, and on the code. The projected form, which is the DFT code's default and takes only the spin along one axis, tends to give narrower gaps, and the multicollinear form wider ones. None is known to be the most accurate.", "The integral of the spin density's size, whatever its direction, is 1.06 μB per formula unit with the coupling and 1.06 without it."]}}